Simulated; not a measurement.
{"formula": "MnNiIr2", "space_group": "I-4m2", "property": "electric field gradients and quadrupole couplings", "method": {"name": "r²SCAN", "program": "our DFT code", "known_error": "These runs use our DFT code's usual PAW data, as the ground state did."}, "notes": ["The gradients are for atoms at rest. Vzz is the tensor's principal value of largest size. A coupling is the size of eQVzz/h, for the isotope's tabulated quadrupole moment Q (Stone, IAEA, INDC(NDS)-0833, 2021). A site's number counts its element's sites in the structure's order.", "Spin–orbit coupling is left out, which can move the gradients at and beside Ir. In our tests it moved some heavy elements' by next to nothing, and Bi's in Bi₂Se₃ by over half.", "The gradients are those of the magnetic state, whose order, uneven filling of the orbitals or slight distortion can give a site a gradient or an asymmetry that the structure's symmetry forbids. Where it makes a site's atoms differ, the largest is given. An NQR line leaves out the hyperfine field of that order, which would split it.", "The remaining notes are on the crystal's structure and ground state.", "r²SCAN can give a metal moments that are too large, or that the real one lacks, and can choose the wrong order."], "caution": "Some of these results are doubtful; see the notes after them.", "structure": {"cell": {"a": 3.697, "c": 7.645}, "sites": [["Mn", "2a", 0, 0, 0], ["Ni", "2c", 0, 0.5, 0.25], ["Ir", "2b", 0, 0, 0.5], ["Ir", "2d", 0, 0.5, 0.75]], "relaxed_in": "r²SCAN", "starting_structure": "a calculated one from the Alexandria database"}, "values": {"sites": {"Mn": {"Vzz_1e21_V_per_m2": 0.32, "asymmetry": 0.0, "isotope": "55Mn", "quadrupole_coupling_size_MHz": 2.58, "highest_NQR_line_MHz": 0.775}, "Ni": {"Vzz_1e21_V_per_m2": -0.09, "asymmetry": 0.0, "isotope": "61Ni", "quadrupole_coupling_size_MHz": 0.344, "highest_NQR_line_MHz": 0.172}, "Ir1": {"Vzz_1e21_V_per_m2": -5.39, "asymmetry": 0.0, "Vzz_axis": "along c", "isotope": "191Ir", "quadrupole_coupling_size_MHz": 106, "highest_NQR_line_MHz": 53.2}, "Ir2": {"Vzz_1e21_V_per_m2": -2.95, "asymmetry": 0.0, "Vzz_axis": "along c", "isotope": "191Ir", "quadrupole_coupling_size_MHz": 58.1, "highest_NQR_line_MHz": 29.1}}}, "ground_state": {"method": "r²SCAN", "program": "our DFT code", "energy_above_hull_meV_per_atom": 59, "magnetic_order": "antiferromagnetic"}, "notes_on_the_results": {"notes": ["By Löwdin's projections in our DFT code, Ir1's d orbitals hold 8.01 electrons, and dxy + dx²−y² − (dxz + dyz)/2 − dz² is +0.07, with z along the axis of Vzz; Ir2's d orbitals hold 8.00 electrons, and dxy + dx²−y² − (dxz + dyz)/2 − dz² is +0.09, with z along the axis of Vzz. These counts move charge from anions to cations, so they compare only between sites with like neighbours, and to about 0.03 electron. A positive imbalance makes Vzz more positive, but uneven p orbitals, which aren't counted, often outweigh it.", "The gradient at Ir1 and Ir2 is less sure than the known error says.", "The gradient at Ni is less sure than the known error says. In our repeats of gradients over 0.3 × 10²¹ V/m² that passed our other checks, our DFT code's and VASP's sizes differed by over a quarter at 17 of 48 sites of Ni, against 4% of the sites of most other elements.", "At Mn and Ni, a coarser mesh of k-points may change the gradient by up to a quarter, or by 0.04 × 10²¹ V/m² where it is small."]}, "run_times": {"this_property": ["Our DFT code, r²SCAN single point with electric field gradients (8 atoms, 3,872 k-points, spin-polarised): 65 s on 16 vCPUs (Intel Xeon).", "Our DFT code, r²SCAN single point with electric field gradients on a coarser k-mesh as a check (8 atoms, 1,728 k-points, spin-polarised): 4.2 min on 4 vCPUs (Intel Xeon).", "Our DFT code, r²SCAN single point (8 atoms, 968 k-points, spin-polarised): 5.5 min on 4 vCPUs (Intel Xeon).", "Together these used 56 vCPU-minutes."]}}